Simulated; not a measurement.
{"formula": "Gd2Ti2O7", "space_group": "Cmc2_1", "property": "effective masses", "method": {"name": "r²SCAN without spin–orbit coupling or phonons, as the bare bands' conductivity masses, averaged over each edge's carriers at 300 K", "program": "The DFT code and BoltzTraP2 26.3.1", "known_error": "We have no test on magnets or on bands as narrow as its electrons' and holes', whose masses depend strongly on the functional, and whose real carriers often hop as small polarons."}, "notes": ["A carrier's mass is the harmonic mean over directions.", "The distance to the next band is the least at one k-point, among the states within 0.1 eV of the edge.", "The masses are averaged over magnetic domains.", "A density-of-states mass is that of one band with both spins which would hold as many carriers.", "Spin–orbit coupling on its heavy atoms can change the masses markedly.", "The moments are held in their order, which a real crystal may have lost at 300 K. Another order, even of nearly the same energy, can halve or double a heavy mass.", "Values are capped at 50 mₑ. A heavier mass is only rough, and the interpolation's noise can make it far too light.", "Coordinates of k are in the reciprocal axes of the conventional cell.", "The remaining notes are on the crystal's structure and ground state.", "In a wide-gap oxide of Ti, V, Nb, Ta, Mo or W, the gap in r²SCAN is typically 0 to 15% below the measured edge of absorption, by our tests.", "r²SCAN can choose the wrong magnetic order, or give one to a crystal that really has none."], "caution": "The crystal's structure or ground state is in some doubt; see the notes after the results.", "values": {"electron_mass_mₑ": 3.4, "electron_masses_by_direction_mₑ": {"along a": 1.2, "along c": 38, "along b": "over 50"}, "electron_density_of_states_mass_mₑ": 5.6, "effective_density_of_conduction_states_at_300_K_per_cm3": 3.3e+20, "conduction_bottom_at": "near k = (0, 1, 0.17)", "distance_to_the_next_conduction_band_of_its_spin_eV": 0.01, "distance_to_the_conduction_bottom_of_the_other_spin_eV": 0.03, "hole_mass_mₑ": 4.6, "hole_masses_by_direction_mₑ": {"along a": 2.2, "along c": 7.2, "along b": 16}, "hole_density_of_states_mass_mₑ": 5.3, "effective_density_of_valence_states_at_300_K_per_cm3": 3e+20, "valence_top_at": "near k = (0.42, 0.75, 0.14)", "distance_to_the_next_valence_band_of_its_spin_eV": 0.04, "distance_to_the_valence_top_of_the_other_spin_eV": 0.18}, "structure": {"cell": {"a": 3.755, "b": 25.129, "c": 5.617}, "sites": [["Gd", "4a", 0, 0.0476, 0], ["Gd", "4a", 0, 0.2049, 0.4392], ["Ti", "4a", 0, 0.3374, 0.495], ["Ti", "4a", 0, 0.4346, 0.0245], ["O", "4a", 0, 0.0474, 0.5781], ["O", "4a", 0, 0.149, 0.0568], ["O", "4a", 0, 0.2776, 0.7018], ["O", "4a", 0, 0.2983, 0.2292], ["O", "4a", 0, 0.3731, 0.8814], ["O", "4a", 0, 0.4107, 0.3606], ["O", "4a", 0, 0.4814, 0.7585]], "relaxed_in": "r²SCAN", "starting_structure": "a guess, made by putting other elements into another crystal's structure, and relaxing or resizing it with learned potentials"}, "ground_state": {"method": "r²SCAN", "program": "dft", "energy_above_hull_meV_per_atom": 30, "magnetic_order": "ferrimagnetic", "kind_of_order_is_decided_in_this_method": false}, "notes_on_the_results": {"notes": ["Electrons, whose edge lies at a point near k = (0, 1, 0.17): 1.18 mₑ along a, 38.4 along c and 78 along b, with a harmonic mean of 3.39. Their density-of-states mass, that of one band with both spins which would hold as many carriers as all their valleys do, is 5.59 mₑ. At the edge's own wavevector, the next band of its spin lies 0.08 eV higher. Among the states within 0.1 eV of the edge, that vertical distance falls to about 0.01 eV. The other spin's edge lies about 0.03 eV higher.", "The remaining notes are on the crystal's structure and ground state.", "The crystal lies 30 meV per atom above another structure of this formula, one from the Materials Project in space group Fd-3m.", "The magnetic order is undecided, since the lowest states are too close to rank with confidence.", "The gap depends on the order: in r²SCAN and on the same k-points, another state, with opposed spins and no net moment, has a gap that is 0.11 eV wider."]}, "run_times": {"this_property": ["r²SCAN single point with band energies, 8 runs (22 atoms, 160 k-points, spin-polarised): from 47 s (bands at 2 k-points) to 2.0 min (bands at 297 k-points) on 16 vCPUs (AMD EPYC), summing to 11 min.", "BoltzTraP2, band interpolation and Boltzmann transport (22 atoms, 19 bands, 398 irreducible k-points): 11 s on 4 vCPUs (Intel Xeon).", "Together these used 3.0 vCPU-hours."]}}